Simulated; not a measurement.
{"formula": "SrNi12B6", "space_group": "R-3m", "property": "Raman spectrum", "method": {"name": "harmonic modes at Γ, from force constants by perturbation theory in r²SCAN", "program": "The DFT code, with our own scripts for the modes and their symmetries", "known_error": "In our tests on 8 metals, half of 23 measured Raman lines were met within 2.1%, but three were 13 to 15% off."}, "notes": ["Only a few kinds of bond are examined in naming a mode's motion, so it may also stretch others.", "The lines' areas aren't calculated.", "The k-points can move a metal's low modes far: in our tests a denser mesh raised one by half in one metal, and made a large imaginary one real in another."], "caution": "Some of these results are doubtful; see the notes after them.", "values": {"lines_allowed_by_symmetry": 14, "strongest_line_cm-1": null, "strongest_line_percent_of_area": null, "strongest_line_efficiency_1e-9_per_cm_per_sr": null, "total_efficiency_1e-9_per_cm_per_sr": null, "lines": [{"frequency_cm-1": 134, "symmetry": "Eg", "kinetic_energy_and_motion": "Ni 95%"}, {"frequency_cm-1": 181, "symmetry": "Eg", "kinetic_energy_and_motion": "Ni 98%"}, {"frequency_cm-1": 189, "symmetry": "A1g", "kinetic_energy_and_motion": "Ni 98%"}, {"frequency_cm-1": 206, "symmetry": "Eg", "kinetic_energy_and_motion": "Ni 98%"}, {"frequency_cm-1": 241, "symmetry": "Eg", "kinetic_energy_and_motion": "Ni 92%"}, {"frequency_cm-1": 243, "symmetry": "A1g", "kinetic_energy_and_motion": "Ni 78%, B 22%"}, {"frequency_cm-1": 270, "symmetry": "A1g", "kinetic_energy_and_motion": "Ni 98%"}, {"frequency_cm-1": 286, "symmetry": "Eg", "kinetic_energy_and_motion": "Ni 95%"}, {"frequency_cm-1": 298, "symmetry": "Eg", "kinetic_energy_and_motion": "Ni 89%"}, {"frequency_cm-1": 400, "symmetry": "Eg", "kinetic_energy_and_motion": "B 74%, Ni 26%; stretches Ni–B"}, {"frequency_cm-1": 407, "symmetry": "A1g", "kinetic_energy_and_motion": "B 78%, Ni 22%; stretches Ni–B"}, {"frequency_cm-1": 556, "symmetry": "Eg", "kinetic_energy_and_motion": "B 95%; stretches Ni–B"}, {"frequency_cm-1": 596, "symmetry": "A1g", "kinetic_energy_and_motion": "B 96%; stretches Ni–B"}, {"frequency_cm-1": 618, "symmetry": "Eg", "kinetic_energy_and_motion": "B 97%; stretches Ni–B"}], "optical_modes_by_where_symmetry_allows_them": {"Raman": "5A1g + 9Eg", "infrared": "6A2u + 9Eu", "neither Raman nor infrared": "3A1u + 4A2g"}}, "structure": {"cell": {"a": 9.517, "c": 7.368}, "sites": [["Sr", "3a", 0, 0, 0], ["Ni", "18g", 0.368, 0, 0.5], ["Ni", "18h", 0.0911, 0.9089, 0.3705], ["B", "18h", 0.1414, 0.8586, 0.626]], "relaxed_in": "r²SCAN", "starting_structure": "a measured one from the Crystallography Open Database"}, "ground_state": {"method": "r²SCAN", "program": "dft", "energy_above_hull_meV_per_atom": 0, "magnetic_order": "none"}, "notes_on_the_results": {"notes": ["In r²SCAN the crystal has no gap, so any laser would be in resonance.", "A separate calculation of its harmonic spectrum, by frozen waves, found no imaginary mode at its own wavevectors."]}, "run_times": {"this_property": ["r²SCAN DFPT Γ-point phonons with their ground state (19 atoms, 8×8×8 k-mesh): 2.5 h on 16 vCPUs (Intel Xeon)."]}}